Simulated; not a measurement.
{"formula": "LiIn2NpCl6", "space_group": "C2/m", "property": "magnetic ground state among collinear orders", "method": {"name": "r²SCAN+U (U = 1 eV on Np)", "program": "dft", "known_error": "Our tests don't give its error for the magnetic order of a compound of Np or Pu, and it can choose the wrong order, or give one to a crystal that really has none."}, "notes": ["The moments are spins alone, and a site's is that within a sphere whose radius is about 0.4 of its atom's shortest bond.", "The values with spin–orbit coupling rest on a further run, with no atom moved and the spins started along c. All the others leave it out. A small change in an actinide's spin doesn't show that the coupling matters little.", "The moments on neptunium are the spins alone, without the orbital moment, which opposes the spin and is usually as large or larger. The real moments on neptunium, and their order, may be quite different, or they may vanish.", "With spin–orbit coupling a gap in r²SCAN+U is usually too narrow, so it needn't be nearer the real one than the gap without."], "caution": "Some of these results are doubtful; see the notes after them.", "values": {"magnetic_order": "ferromagnetic", "kind_of_order_is_decided_in_this_method": false, "net_moment_μB_per_formula_unit": 4.0, "magnetisation_T": 0.17, "site_moments_μB": {"Np": 3.69}, "with_spin_orbit": {"sizes_of_spin_moments_μB": {"Np": 3.56}, "net_spin_moment_μB_per_formula_unit": 3.88}, "without_it_on_the_same_k_points": {"sizes_of_spin_moments_μB": {"Np": 3.69}, "net_spin_moment_μB_per_formula_unit": 4.0}, "list_of_orders": [{"order": "spins opposed in all of the Np–Np pairs at 7.29 Å, 2/3 at 7.38 Å and none at 7.49 Å", "energy_meV_per_magnetic_atom": 0.0}, {"order": "parallel spins", "energy_meV_per_magnetic_atom": 0}, {"order": "spins opposed in none of the Np–Np pairs at 7.29 Å, 2/3 at 7.38 Å and all at 7.49 Å", "energy_meV_per_magnetic_atom": 0.1}, {"order": "spins opposed in half of the Np–Np pairs at 7.29 Å, 2/3 at 7.38 Å and none at 7.49 Å", "energy_meV_per_magnetic_atom": 0.1}]}, "structure": {"cell": {"a": 12.573, "b": 7.377, "c": 7.486, "beta": 125.55}, "sites": [["Li", "2a", 0, 0, 0], ["In", "4i", 0.2538, 0, 0.7803], ["Np", "2d", 0, 0.5, 0.5], ["Cl", "4i", 0.2396, 0, 0.3265], ["Cl", "8j", 0.0519, 0.2425, 0.8067]], "relaxed_in": "r²SCAN+U (U = 1 eV on Np)", "starting_structure": "a calculated one from the Alexandria database"}, "ground_state": {"method": "r²SCAN+U", "program": "dft", "energy_above_hull_meV_per_atom": 52}, "notes_on_the_results": {"notes": ["By their coarse meshes of k-points, the list's energies can be several meV off.", "The magnetic order is undecided, since the lowest states are too close to rank with confidence. One of them has opposed spins and no net moment, and the values are for another. The spins lie 7.3 Å or more apart and hardly couple, so they would be paramagnetic at all but the lowest temperatures.", "This is the lowest state found from six collinear starts. The list's distances and energies, per Np, are from rougher runs with fewer k-points, on the structure relaxed from parallel spins. With the full k-points, and relaxed only where that promised a gain, the best other state lies 0.1 meV per Np higher. The gap depends on the order: in r²SCAN+U and on the same k-points, another state, with opposed spins and no net moment, has a gap that is 0.05 eV wider. The list leaves out further states, from +0.1 up.", "The electrons with a U may settle in several states, and this is the lowest that a search found in this cell."]}}